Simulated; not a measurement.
{"formula": "Ti3TaRh2", "space_group": "P4/mmm", "property": "orbital make-up of the electronic states", "method": {"name": "r²SCAN, with Löwdin's projections of the states", "program": "our DFT code", "known_error": "In our tests on 61 crystals, our DFT code and VASP agreed within 0.05 eV on a centre and 1 point on a share nine times in ten, but another choice of orbitals often changes a share by 10 to 60% of itself, and typically moves a centre by 0.1 eV, or by 0.3 for an early metal's d and 0.7 for a metal's p."}, "notes": ["Our DFT code projects the states on free atoms' orbitals, made orthogonal by Löwdin's method, and our own script averages over energy, so counts and shares are approximate.", "A shell's centre is the mean energy of the middle 80% of its filled states, over all its element's atoms, and its marks are the means around their 10% and 90% points. Its count includes its share of the bonds, so a formally empty shell has one too.", "Energies are from the Fermi level, and states are counted down to −12 eV, or −17 for Ti 3d and Ta 5d. A shell may have gaps between its marks, so its centre is a mean and needn't be a level. Weight in a distant band can pull a mark far out, and the centre too.", "Densities of states are of both spins, and are converged to about 5%, except beside narrow peaks and in dips. Those at the Fermi level are averaged over about 0.1 eV, so beside a steep edge they take in its tail.", "The rest of the states lies in shells that aren't named, such as most elements' outer s, or in no orbital, as between the atoms. Most metals' empty p shells aren't projected on, so their neighbours' counts and shares take in part of that weight.", "These states are calculated without spin–orbit coupling, which would split Ta 5d."], "values": {"filled_shells": {"Ti 3d": {"electrons_per_atom": 2.8, "centre_eV": -2.23, "lower_mark_eV": -4.6, "upper_mark_eV": -0.4}, "Ta 5d": {"electrons_per_atom": 4.1, "centre_eV": -1.85, "lower_mark_eV": -3.7, "upper_mark_eV": -0.5}, "Rh 4d": {"electrons_per_atom": 8.3, "centre_eV": -3.53, "lower_mark_eV": -4.8, "upper_mark_eV": -1.9}}, "states_at_the_fermi_level_per_eV_per_atom": 0.67, "mean_states_per_eV_per_atom_in_ranges_from_the_fermi_level": {"−1.5 to 0 eV": 0.76, "−0.3 to 0 eV": 0.62, "0 to 0.3 eV": 0.89, "0 to 1.5 eV": 1.38}, "shares_at_the_fermi_level_percent": {"Ti 3d": 50, "Rh 4d": 20, "Ta 5d": 17, "the rest": 13}, "states_at_the_fermi_level_per_eV_per_atom_of_its_element": {"Ti 3d": 0.67, "Ta 5d": 0.7, "Rh 4d": 0.41}}, "structure": {"cell": {"a": 3.115, "c": 9.628}, "sites": [["Ti", "1a", 0, 0, 0], ["Ti", "2g", 0, 0, 0.3206], ["Ta", "1d", 0.5, 0.5, 0.5], ["Rh", "2h", 0.5, 0.5, 0.1545]], "relaxed_in": "r²SCAN", "starting_structure": "a calculated one from the Alexandria database"}, "ground_state": {"method": "r²SCAN", "program": "our DFT code", "energy_above_hull_meV_per_atom": 39, "magnetic_order": "none"}, "notes_on_the_results": {"notes": ["Within 1.5 eV of the Fermi level the density of states, per eV and atom and averaged over about 0.1 eV, is highest (1.74) at +0.60 eV. Within 1.5 eV of the Fermi level it is lowest (0.61) at −0.10 eV."]}, "run_times": {"this_property": ["Our DFT code, r²SCAN single point with density of states (6 atoms, 484 k-points, 3,087-point k-mesh for the density of states): 57 s on 4 vCPUs (Intel Xeon)."]}}